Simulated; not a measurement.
{"material": "amorphous SiO₂/largely crystalline HfO₂ with an oxide layer of 50% Ce and 50% Ga", "family": "dipole layers between amorphous silica and largely crystalline hafnia", "design": {"dopant": "Ce", "codopant": "Ga", "share": 50}, "added_cations_1e14_per_cm2": {"Ce": 3.63, "Ga": 3.63}, "method": "Learned potentials made this structure. NEP89 quenched the two films, and PET-MAD relaxed them, and then, with every mass set to 25 u, melted the middle of the stack at 5000 K, held it at 3200 K for 4.5 ps, cooled it to 1400 K in 9 ps and then to 100 K, and relaxed it. r²SCAN at 500 eV (PAW, Γ point, dipole correction) then relaxed it for up to 12 steps, towards 0.12 eV/Å. Atoms tagged 0 stayed where the potentials put them, and those tagged 2 moved as one body. The undoped stacks' and crystalline oxides' values were calculated beforehand in the DFT code, with the same PAW files. A threshold shift is the vacuum step of a blank, which is the same stack with a layer of HfO₂, less this stack's.", "check_against_measurements": "This method missed its check: for six elements, differences between mean shifts were 0.32 V off, where 0.25 was allowed and predicting no change gives 0.44. That supports a large change's direction, and not its size. The other quantities are unchecked. No measured shift was compared for Ce. No measured shift was compared for Ga.", "limits": "There is no silicon channel, gate metal or fixed charge, and the layer was put at the interface by hand. The potentials have no explicit long-range electrostatics. PET-MAD's energies favour large dipoles more than r²SCAN's do, so it probably exaggerates differences between layers. The slab's free faces can set its gap. The melt's height is fixed by an assumed volume for each oxide, which the added thickness mostly repeats.", "note": "This is one small glass. Its step scatters from glass to glass by 0.6 to 1.2 V, depending on the layer, so only the mean of many is a prediction. A state's shares are as the DFT code divides it among the atoms, and another division would give other shares.", "zero_of_the_shifts": "The blank only adds HfO₂ to HfO₂, which should shift nothing, yet its vacuum step lies 0.26 ± 0.05 V from that of the stack with no layer, for an unknown cause. So the zero of these shifts is unsure by about that much, and those from the blank were mostly more negative than the measured ones. This layer's mean shift is negative from the blank and positive from the stack with no layer, so the calculation doesn't show which way it moves a threshold.", "threshold_shift_of_all_cells_V": {"mean": -0.253, "standard_error": 0.059, "cells": 126, "mean_from_the_stack_with_no_layer": 0.024}, "r2SCAN": {"vacuum_step_hafnia_less_silica_eV": -2.015, "slab_gap_eV": 0.804, "highest_filled_state_shares": {"O": 0.94, "Si": 0.04, "Hf": 0.0, "Ga": 0.01, "Ce": 0.0}, "lowest_empty_state_shares": {"O": 0.04, "Si": 0.0, "Hf": 0.0, "Ga": 0.0, "Ce": 0.96}, "threshold_shift_V": 0.522, "largest_force_left_eV_per_angstrom": 0.067, "dopants": {"Ce": {"effective_coordination_number": 3.77, "oxygen_bond_angstrom": 2.171, "share_of_its_oxygens_on_Si": 0.27, "share_of_its_oxygens_on_Hf": 0.53}, "Ga": {"effective_coordination_number": 4.28, "oxygen_bond_angstrom": 1.875, "share_of_its_oxygens_on_Si": 0.18, "share_of_its_oxygens_on_Hf": 0.71}}, "Si_O_Si_bridges": 42, "oxygens_on_one_Si": 13, "O_O_bonds": 0}, "HSE06_on_that_structure": {"vacuum_step_hafnia_less_silica_eV": -2.127, "slab_gap_eV": 2.279}, "structure_from_the_learned_potentials": {"cell_angstrom": [10.5, 10.5, 29.0], "elements": "O Si Si O O Si Si O O Si O O Si O O O O O Si O O O O O O O O O Si O O Si O O O Si Si O O O Si O O O Si O O Si O O Si Si Si O Si O O O O Si O O Si Si Si O Si Si O O O O Hf Hf O Hf Hf O O O Hf Hf O O O O O O O O O O Hf O O O Hf Hf Hf O O O O O O Hf O Hf O O O O O O O O O Hf Hf Hf O O O Hf O O O Hf O O Hf Hf Hf O O Hf O O Hf O O Hf O Hf Ga O O Ce O O O O O Ce Ga O Ga Ga Ce O O O O Ce O O", "tags": "1000101111101001001100001010101011101111000010000101110001101010001001101211121122121222121222211212211122211212112222212111111212112122221111221111111111111111111111", "positions_angstrom": [[7.943, 9.58, 11.994], [2.773, 7.508, 6.138], [5.548, 6.995, 6.942], [3.584, 1.217, 7.883], [1.332, 10.414, 14.459], [3.217, 6.475, 8.648], [0.458, 3.965, 9.821], [10.439, 9.114, 12.566], [2.924, 1.191, 10.503], [4.22, 1.563, 11.455], [8.083, 2.513, 9.266], [2.497, 7.604, 7.737], [0.028, 9.489, 14.18], [8.548, 8.969, 5.98], [0.393, 4.509, 6.716], [0.991, 8.574, 10.046], [6.854, 7.806, 7.454], [10.115, 5.268, 9.079], [2.869, 2.144, 9.17], [2.536, 9.032, 12.295], [9.142, 8.653, 8.55], [6.147, 5.694, 6.18], [2.276, 0.732, 5.75], [8.913, 0.657, 7.517], [1.352, 2.8, 8.986], [10.33, 0.14, 5.372], [9.236, 10.248, 14.827], [8.212, 4.478, 7.424], [8.478, 0.101, 10.853], [4.796, 1.503, 5.6], [9.82, 3.309, 10.696], [2.027, 4.667, 6.67], [3.043, 6.603, 10.246], [7.761, 2.363, 17.566], [3.847, 3.405, 9.573], [0.05, 9.358, 8.97], [5.497, 3.288, 9.565], [7.824, 4.793, 14.639], [3.865, 2.885, 12.352], [1.067, 6.865, 11.981], [6.69, 4.342, 6.881], [7.545, 0.778, 5.256], [4.416, 7.71, 5.985], [2.776, 3.269, 6.26], [6.81, 1.214, 18.316], [5.593, 3.934, 8.023], [2.401, 5.958, 5.702], [9.656, 5.201, 7.532], [9.346, 6.672, 6.921], [5.46, 1.808, 10.409], [8.824, 0.057, 5.985], [3.739, 4.077, 13.428], [2.248, 5.846, 11.447], [9.933, 10.492, 10.081], [1.202, 10.078, 6.078], [2.55, 5.073, 8.158], [4.798, 6.534, 8.302], [1.52, 4.558, 10.871], [5.344, 9.274, 14.416], [6.364, 1.635, 6.013], [6.64, 3.97, 10.496], [6.475, 1.238, 7.596], [8.177, 3.12, 10.872], [3.366, 1.736, 6.367], [7.773, 1.135, 8.579], [0.888, 9.844, 7.668], [1.165, 8.497, 11.669], [8.456, 7.984, 7.246], [6.737, 3.186, 5.768], [0.255, 7.958, 14.825], [7.424, 10.475, 9.63], [1.851, 8.677, 5.484], [4.782, 3.072, 19.579], [4.677, 2.178, 23.318], [8.166, 1.547, 11.623], [1.275, 3.261, 19.604], [1.114, 8.829, 19.474], [2.926, 1.029, 23.742], [2.879, 9.844, 20.142], [7.747, 10.395, 18.13], [2.923, 10.095, 22.214], [6.429, 10.094, 22.213], [7.879, 7.315, 13.979], [4.676, 3.431, 21.736], [10.075, 2.217, 19.094], [6.428, 8.721, 23.683], [9.926, 8.72, 23.694], [8.187, 8.683, 21.731], [3.713, 0.428, 15.764], [2.924, 6.282, 23.743], [9.908, 9.992, 20.038], [4.676, 0.706, 21.927], [9.924, 4.84, 22.219], [8.176, 5.958, 21.923], [6.427, 1.029, 23.741], [2.843, 3.69, 14.711], [8.386, 3.249, 19.668], [4.676, 7.428, 23.315], [1.3, 4.144, 15.925], [1.168, 8.682, 21.731], [8.178, 3.433, 21.734], [10.049, 7.513, 19.898], [6.332, 9.41, 20.09], [4.423, 4.191, 18.05], [1.175, 0.709, 21.926], [2.923, 4.842, 22.221], [4.675, 5.956, 21.928], [3.111, 0.866, 17.619], [2.432, 5.903, 16.422], [6.428, 3.47, 23.689], [1.184, 4.726, 18.208], [8.178, 0.709, 21.922], [9.839, 5.503, 16.41], [7.948, 7.158, 18.583], [1.175, 3.431, 21.739], [2.922, 8.721, 23.683], [6.426, 6.28, 23.741], [8.178, 2.176, 23.316], [6.426, 4.842, 22.218], [8.338, 4.098, 16.417], [4.677, 8.681, 21.731], [1.707, 2.31, 17.024], [6.589, 5.231, 16.769], [4.441, 8.56, 19.645], [4.975, 6.729, 18.903], [4.129, 9.505, 17.908], [9.967, 2.873, 15.953], [8.178, 7.428, 23.314], [2.952, 4.572, 20.124], [9.922, 3.468, 23.692], [8.238, 8.877, 19.591], [3.282, 9.972, 13.911], [1.173, 7.429, 23.315], [1.318, 10.336, 17.901], [9.923, 6.277, 23.743], [9.926, 10.09, 22.216], [9.926, 1.025, 23.744], [1.174, 5.957, 21.927], [3.18, 5.715, 18.395], [0.516, 4.852, 14.167], [6.856, 1.978, 14.246], [9.957, 6.118, 18.496], [2.926, 3.471, 23.694], [1.175, 2.175, 23.321], [1.58, 7.548, 16.058], [6.445, 4.547, 19.98], [3.199, 5.433, 12.673], [6.149, 6.521, 14.997], [2.963, 2.078, 19.407], [4.565, 0.456, 12.582], [3.071, 8.352, 15.305], [5.283, 4.517, 13.834], [5.205, 1.455, 18.054], [10.188, 1.044, 16.981], [4.598, 9.088, 16.177], [6.762, 1.918, 19.829], [6.893, 3.625, 13.472], [6.568, 5.86, 18.518], [9.55, 6.087, 13.686], [8.186, 4.047, 12.295], [2.648, 7.389, 19.454], [8.432, 4.709, 18.35], [10.028, 4.61, 20.159], [7.048, 0.028, 13.628], [5.795, 7.728, 16.532], [0.668, 7.698, 17.679]]}, "structure_after_r2SCAN": {"cell_angstrom": [10.5, 10.5, 29.0], "elements": "O Si Si O O Si Si O O Si O O Si O O O O O Si O O O O O O O O O Si O O Si O O O Si Si O O O Si O O O Si O O Si O O Si Si Si O Si O O O O Si O O Si Si Si O Si Si O O O O Hf Hf O Hf Hf O O O Hf Hf O O O O O O O O O O Hf O O O Hf Hf Hf O O O O O O Hf O Hf O O O O O O O O O Hf Hf Hf O O O Hf O O O Hf O O Hf Hf Hf O O Hf O O Hf O O Hf O Hf Ga O O Ce O O O O O Ce Ga O Ga Ga Ce O O O O Ce O O", "tags": "1000101111101001001100001010101011101111000010000101110001101010001001101211121122121222121222211212211122211212112222212111111212112122221111221111111111111111111111", "positions_angstrom": [[8.119, 9.579, 12.004], [2.773, 7.508, 6.138], [5.548, 6.995, 6.942], [3.584, 1.217, 7.883], [1.602, 10.301, 14.476], [3.217, 6.475, 8.648], [0.49, 3.95, 9.787], [10.63, 9.136, 12.552], [2.992, 1.195, 10.52], [4.357, 1.519, 11.384], [8.066, 2.526, 9.236], [2.497, 7.604, 7.737], [0.28, 9.402, 14.164], [8.548, 8.969, 5.98], [0.393, 4.509, 6.716], [1.0, 8.542, 10.024], [6.854, 7.806, 7.454], [10.115, 5.268, 9.079], [2.912, 2.142, 9.177], [2.704, 8.982, 12.194], [9.142, 8.653, 8.55], [6.147, 5.694, 6.18], [2.276, 0.732, 5.75], [8.913, 0.657, 7.517], [1.402, 2.794, 8.971], [10.33, 0.14, 5.372], [9.524, 10.184, 14.854], [8.212, 4.478, 7.424], [8.547, 0.112, 10.833], [4.796, 1.503, 5.6], [9.867, 3.22, 10.61], [2.027, 4.667, 6.67], [3.085, 6.583, 10.248], [8.036, 2.226, 17.432], [3.873, 3.414, 9.597], [0.05, 9.358, 8.97], [5.52, 3.288, 9.548], [8.101, 4.752, 14.536], [4.147, 2.858, 12.295], [1.192, 6.851, 11.998], [6.69, 4.342, 6.881], [7.545, 0.778, 5.256], [4.416, 7.71, 5.985], [2.776, 3.269, 6.26], [7.129, 1.059, 18.197], [5.593, 3.934, 8.023], [2.401, 5.958, 5.702], [9.656, 5.201, 7.532], [9.346, 6.672, 6.921], [5.521, 1.757, 10.261], [8.824, 0.057, 5.985], [3.967, 4.047, 13.358], [2.327, 5.789, 11.436], [9.992, 10.513, 10.067], [1.202, 10.078, 6.078], [2.55, 5.073, 8.158], [4.798, 6.534, 8.302], [1.51, 4.549, 10.882], [5.618, 9.177, 14.232], [6.364, 1.635, 6.013], [6.648, 3.946, 10.521], [6.475, 1.238, 7.596], [8.218, 3.121, 10.82], [3.366, 1.736, 6.367], [7.773, 1.135, 8.579], [0.888, 9.844, 7.668], [1.296, 8.473, 11.621], [8.456, 7.984, 7.246], [6.737, 3.186, 5.768], [0.534, 7.86, 14.752], [7.471, 10.469, 9.641], [1.851, 8.677, 5.484], [5.1, 2.919, 19.441], [5.01, 1.995, 23.177], [8.191, 1.549, 11.606], [1.589, 3.096, 19.479], [1.447, 8.654, 19.338], [3.259, 0.847, 23.601], [3.207, 9.686, 19.997], [8.093, 10.26, 18.014], [3.257, 9.913, 22.074], [6.762, 9.911, 22.072], [8.222, 7.282, 13.952], [5.01, 3.248, 21.595], [10.396, 2.065, 18.934], [6.762, 8.538, 23.542], [10.26, 8.537, 23.553], [8.521, 8.5, 21.59], [4.058, 0.3, 15.647], [3.257, 6.099, 23.602], [10.247, 9.822, 19.902], [5.01, 0.524, 21.786], [10.257, 4.658, 22.078], [8.509, 5.776, 21.782], [6.761, 0.846, 23.6], [3.119, 3.58, 14.641], [8.71, 3.082, 19.521], [5.009, 7.246, 23.174], [1.559, 4.02, 15.813], [1.501, 8.5, 21.59], [8.512, 3.25, 21.593], [10.381, 7.342, 19.774], [6.661, 9.246, 19.943], [4.746, 4.038, 17.916], [1.509, 0.527, 21.785], [3.256, 4.659, 22.08], [5.008, 5.773, 21.787], [3.422, 0.703, 17.514], [2.734, 5.774, 16.3], [6.761, 3.288, 23.548], [1.51, 4.544, 18.064], [8.512, 0.527, 21.782], [10.14, 5.344, 16.284], [8.28, 6.991, 18.479], [1.508, 3.249, 21.598], [3.255, 8.539, 23.542], [6.759, 6.098, 23.601], [8.512, 1.994, 23.176], [6.759, 4.66, 22.077], [8.602, 3.961, 16.277], [5.01, 8.498, 21.59], [1.982, 2.119, 16.858], [6.892, 5.161, 16.639], [4.769, 8.401, 19.499], [5.292, 6.587, 18.726], [4.366, 9.322, 17.767], [10.241, 2.74, 15.822], [8.511, 7.246, 23.173], [3.276, 4.397, 19.981], [10.255, 3.286, 23.552], [8.574, 8.72, 19.457], [3.526, 9.856, 13.797], [1.506, 7.247, 23.175], [1.626, 10.177, 17.764], [10.256, 6.094, 23.603], [10.26, 9.908, 22.076], [10.259, 0.843, 23.603], [1.507, 5.774, 21.787], [3.486, 5.56, 18.265], [0.793, 4.715, 14.046], [7.109, 2.017, 14.271], [10.27, 5.956, 18.372], [3.259, 3.288, 23.553], [1.508, 1.993, 23.18], [1.909, 7.424, 15.933], [6.764, 4.392, 19.841], [3.326, 5.36, 12.616], [6.496, 6.521, 14.905], [3.272, 1.926, 19.251], [4.749, 0.409, 12.495], [3.402, 8.212, 15.17], [5.489, 4.553, 13.763], [5.518, 1.266, 17.944], [10.548, 0.906, 16.813], [4.912, 9.018, 16.035], [7.088, 1.758, 19.708], [7.066, 3.626, 13.409], [6.887, 5.712, 18.4], [9.837, 5.982, 13.594], [8.317, 4.078, 12.203], [2.983, 7.215, 19.355], [8.74, 4.549, 18.21], [10.353, 4.442, 20.013], [7.253, 0.046, 13.624], [6.242, 7.808, 16.417], [1.003, 7.533, 17.56]]}, "run_times": ["melt and quench of 2 cells with the learned potential PET-MAD, 64 runs (166 atoms): 2,570 to 5,156 s each on 4 vCPUs (AMD EPYC, Intel Xeon).", "r²SCAN relaxation, 128 runs (166 atoms): 388 to 4,850 s each on 16 vCPUs (AMD EPYC, Intel Xeon).", "HSE06 single point, 4 runs (166 atoms): 879 to 1,239 s each on 16 vCPUs (AMD EPYC, Intel Xeon)."]}